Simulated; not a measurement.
{"formula": "CsLiSnS2", "space_group": "C2/m", "property": "refractive index and optical absorption", "method": {"name": "r²SCAN+rVV10 by independent particles, moved to HSE06's gap, without excitons, local fields, phonons or spin–orbit coupling", "program": "dft", "known_error": "In our tests on 54 crystals with direct gaps over 1.2 eV, it missed the refractive index measured below the gap by 3% on average, while Abbe numbers were about a quarter too high, and absorption near the edge was often only half the measured."}, "notes": ["The onsets share the error of HSE06's gap. In our tests on 150 semiconductors to which it gave 1 to 4 eV, HSE06 missed the measured gap by 0.3 eV on average, and was up to about 1 eV too narrow in ionic ones.", "Coordinates of k are in the reciprocal axes of the conventional cell.", "The remaining notes are on the crystal's structure and ground state.", "The gap in r²SCAN+rVV10 is typically 20 to 30% too narrow, by our tests."], "caution": "The crystal's structure or ground state is in some doubt; see the notes after the results.", "structure": {"cell": {"a": 14.995, "b": 3.979, "c": 10.09, "beta": 112.19}, "sites": [["Cs", "4i", 0.1145, 0, 0.2223], ["Li", "4i", 0.2032, 0, 0.9045], ["Sn", "4i", 0.4324, 0, 0.3327], ["S", "4i", 0.1719, 0, 0.6438], ["S", "4i", 0.3736, 0, 1.0593]], "relaxed_in": "r²SCAN+rVV10", "starting_structure": "a calculated one from the Alexandria database"}, "values": {"refractive_index_at_long_wavelengths": 2.31, "electronic_permittivity": 5.33, "refractive_index_at_589_nm": 2.51, "refractive_index_at_589_nm_by_polarisation": {"along a": 2.3, "along b": 2.43, "perpendicular to the ab plane": 2.79}, "birefringence_at_long_wavelengths": 0.319, "birefringence_at_589_nm": 0.492, "abbe_number": null, "onset_of_direct_absorption_at_1_per_μm_eV": 2.72, "onset_above_band_gap_eV": 0.66, "onset_of_direct_absorption_at_10_per_μm_eV": 3.23, "direct_absorption_at_589_nm_per_μm": 0, "efficiency_of_an_ideal_solar_cell_0.5_μm_thick_by_direct_absorption_percent": 8.9}, "ground_state": {"method": "r²SCAN+rVV10", "program": "dft", "energy_above_hull_meV_per_atom": 17, "magnetic_order": "none"}, "notes_on_the_results": {"notes": ["Every transition is moved up by 0.36 eV, which makes the least direct gap 2.30 eV, as in HSE06. The band gap in HSE06 is 2.06 eV, and without phonons nothing is absorbed between the two.", "The transition across r²SCAN+rVV10's least direct gap, at a point near k = (0.83, 0, −0.08), is weak: its Kane energy 2|p|²/m is 0.14 eV, as a mean over polarisations. The first transition at that point whose mean Kane energy is 1 eV or more lies 0.47 eV higher.", "Direct absorption that is under 1 per μm, but can still matter in a thick piece, begins at the least direct gap of 2.30 eV.", "Some polarisation reaches 1 per μm at 2.35 eV, and at 2.90 eV all of them do, a spread of 0.54 eV. The first polarisation lies at 45° from c and the last along b, 90° apart. In between, the strongest absorption falls back to 1.0 per μm, at 2.60 eV.", "Up to 9 eV, the mean ε₂, smoothed by 0.1 eV, has peaks of 8.2 at 3.7 eV and 6.7 at 6.2 eV.", "The mean index rises by 0.2197 from 656 to 486 nm, for an Abbe number of 6.9, which doesn't count, since the crystal absorbs at or near those wavelengths.", "Sunlight (AM1.5G) offers 13.3 mA/cm² above the band gap of 2.06 eV, of which a film 500 nm thick on a mirror, with no reflection at its front, absorbs 5.6 by direct transitions. With only the radiative loss of a perfect absorber with that gap, a film's efficiency would be 8.9%.", "The remaining notes are on the crystal's structure and ground state.", "The crystal's relaxation moved far from the starting structure.", "The crystal's strongest bonds, judged by their lengths, formed layers before its relaxation, and now form a three-dimensional network."]}, "run_times": {"this_property": ["HSE06 single point with band energies (10 atoms, 36 k-points, bands at 7 k-points): 14 s on 16 vCPUs (Intel Xeon).", "r²SCAN+rVV10 single point with independent-particle optics (10 atoms, 60 k-points, 88 bands, k·p interpolation between the k-points): 58 s on 4 vCPUs (Intel Xeon).", "r²SCAN+rVV10 single point with independent-particle optics (10 atoms, 60 k-points, 1 k-point for the optics, 19 empty bands): 31 s on 4 vCPUs (Intel Xeon).", "Together these used 9.7 vCPU-minutes."]}}